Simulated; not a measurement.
{"formula": "C16H14CuN8", "space_group": "P2_1/c", "property": "orbital make-up of the electronic states", "method": {"name": "r²SCAN+rVV10, with Löwdin's projections of the states", "program": "our DFT code", "known_error": "In our tests on 61 crystals, our DFT code and VASP agreed within 0.05 eV on a centre and 1 point on a share nine times in ten, but another choice of orbitals often changes a share by 10 to 60% of itself, and typically moves a centre by 0.1 eV, or by 0.3 for an early metal's d and 0.7 for a metal's p."}, "notes": ["Our DFT code projects the states on free atoms' orbitals, made orthogonal by Löwdin's method, and our own script averages over energy, so counts and shares are approximate.", "A shell's centre is the mean energy of the middle 80% of its filled states, over all its element's atoms, and its marks are the means around their 10% and 90% points. Its count includes its share of the bonds, so a formally empty shell has one too.", "Energies are from the valence-band top, and states are counted down to −12 eV. A shell may have gaps between its marks, so its centre is a mean and needn't be a level. Weight in a distant band can pull a mark far out, and the centre too.", "The shares of the highest filled and the lowest empty state are means over any states that are degenerate with them. Those within 0.3 eV can differ, since a flatter band nearby can outweigh that state.", "The rest of the states lies in shells that aren't named, such as most elements' outer s, or in no orbital, as between the atoms. Most metals' empty p shells aren't projected on, so their neighbours' counts and shares take in part of that weight.", "The remaining notes are on the crystal's structure and ground state.", "Without a U, the gap in r²SCAN+rVV10 of a compound with moments on an open d shell can be several times too narrow.", "r²SCAN+rVV10 can choose the wrong magnetic order, or give one to a crystal that really has none."], "caution": "Some of these results are doubtful; see the notes after them.", "values": {"filled_shells": {"Cu 3d": {"electrons_per_atom": 9.3, "centre_eV": -2.43, "lower_mark_eV": -4.5, "upper_mark_eV": -1.1}, "C 2p": {"electrons_per_atom": 2.7, "centre_eV": -5.44, "lower_mark_eV": -10.1, "upper_mark_eV": -1.9}, "N 2p": {"electrons_per_atom": 3.6, "centre_eV": -4.32, "lower_mark_eV": -9.5, "upper_mark_eV": -1.1}, "H 1s": {"electrons_per_atom": 0.7, "centre_eV": -5.83, "lower_mark_eV": -10.0, "upper_mark_eV": -3.6}}, "shares_within_0.3_eV_of_the_valence_band_top_percent": {"N 2p": 40, "C 2p": 29, "Cu 3d": 19, "H 1s": 2, "the rest": 10}, "shares_within_0.3_eV_of_the_conduction_band_bottom_percent": {"Cu 3d": 54, "N 2p": 27, "C 2p": 4, "H 1s": 1, "the rest": 14}, "shares_of_the_highest_filled_state_percent": {"N 2p": 42, "Cu 3d": 26, "C 2p": 17, "H 1s": 2, "the rest": 14}, "shares_of_the_lowest_empty_state_percent": {"Cu 3d": 54, "N 2p": 27, "C 2p": 4, "H 1s": 1, "the rest": 14}, "other_spins_edge_below_the_valence_band_top_eV": 0.15, "other_spins_edge_above_the_conduction_band_bottom_eV": 0.76, "top_and_bottom_have_opposite_spins": true}, "structure": {"cell": {"a": 5.28, "b": 8.439, "c": 15.805, "beta": 94.48}, "sites": [["Cu", "2a", 0, 0, 0], ["C", "4e", 0.0097, 0.1063, 0.1838], ["C", "4e", 0.0855, 0.6138, 0.2369], ["C", "4e", 0.208, 0.5903, 0.9277], ["C", "4e", 0.2968, 0.5235, 0.2212], ["C", "4e", 0.3084, 0.0692, 0.8641], ["C", "4e", 0.4098, 0.0701, 0.7856], ["C", "4e", 0.4084, 0.1584, 0.9373], ["C", "4e", 0.3943, 0.7001, 0.9713], ["N", "4e", 0.0998, 0.5168, 0.3786], ["N", "4e", 0.2805, 0.1512, 0.0071], ["N", "4e", 0.4072, 0.2425, 0.0667], ["N", "4e", 0.3837, 0.7493, 0.5524], ["H", "4e", -0.0052, 0.6884, 0.1877], ["H", "4e", 0.0137, 0.6309, 0.9328], ["H", "4e", 0.1755, 0.1731, 0.1682], ["H", "4e", 0.2415, 0.5821, 0.8607], ["H", "4e", 0.2233, 0.4717, 0.9554], ["H", "4e", 0.3698, 0.5277, 0.1591], ["H", "4e", 0.4259, 0.6433, 0.7233]], "relaxed_in": "r²SCAN+rVV10", "starting_structure": "a measured one from the Crystallography Open Database"}, "ground_state": {"method": "r²SCAN+rVV10", "program": "our DFT code", "energy_above_hull_meV_per_atom": 197, "magnetic_order": "ferromagnetic", "kind_of_order_is_decided_in_this_method": false}, "notes_on_the_results": {"notes": ["What a shell has below the lowest energy that is counted, as in the 2s bands of N, O and F, is left out, so its count can be short. That limit may run through a band here, so the marks and centres of C 2p and H 1s may depend on it.", "The remaining notes are on the crystal's structure and ground state.", "Its volume ends 7% smaller and its cell's b ends 7% shorter than in the measured structure from which it began. The calculation leaves out thermal and zero-point expansion.", "The magnetic order is undecided, since the lowest states are too close to rank with confidence."]}, "run_times": {"this_property": ["Our DFT code, r²SCAN+rVV10 single point with density of states (78 atoms, 45 k-points, 308-point k-mesh for the density of states, spin-polarised): 3.4 min on 16 vCPUs (AMD EPYC)."]}}